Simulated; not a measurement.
{"formula": "AgFeF5", "space_group": "C2/c", "property": "infrared spectrum", "method": {"name": "r²SCAN+U (U = 2.5 eV on Fe), from the harmonic vibrations at Γ and the Born charges, with those charges from Berry phases, and with the electronic permittivity in HSE06", "program": "dft", "known_error": "In our tests of r²SCAN on 200 measured infrared and Raman lines of 41 crystals, half of the frequencies were within 1.6% and nine in ten within 7%, soft ones worst, but no intensity was compared with a measurement; none of those tests was on a magnet."}, "notes": ["In our tests HSE06's electronic permittivity was 5% below the measured one in MnO, and 7 to 25% below PBEsol+U's in four oxides.", "By symmetry, the optical modes are 7Ag + 8Bg, seen in Raman spectra alone; and 12Au + 12Bu, seen in infrared spectra alone.", "Only a few kinds of bond are examined in naming a mode's motion, so it may also stretch others.", "The lines are at their harmonic, transverse frequencies. Stability away from Γ wasn't calculated. Intensities are areas, averaged over directions and for a mole of the formula as it's written. A relative one has the largest as 100, and is null where symmetry forbids the line. Brackets give the direction of the field that is absorbed. Only the main shares of the kinetic energy are given.", "The remaining notes are on the crystal's structure and ground state.", "r²SCAN+U can choose the wrong magnetic order, or give one to a crystal that really has none."], "caution": "The crystal's structure or ground state is in some doubt; see the notes after the results.", "values": {"infrared_active_lines": 24, "strongest_line_cm-1": 533, "its_intensity_km_per_mol": 1016, "total_intensity_km_per_mol": 2834, "highest_polar_longitudinal_frequency_cm-1": 667, "lines": [{"frequency_cm-1": 52, "symmetry": "Bu (⊥ b)", "relative_intensity": 0, "raman_active": false, "kinetic_energy": "Ag 48%, F 31%, Fe 21%"}, {"frequency_cm-1": 55, "symmetry": "Bg", "relative_intensity": null, "raman_active": true, "kinetic_energy": "F 100%"}, {"frequency_cm-1": 60, "symmetry": "Au (∥ b)", "relative_intensity": 0, "raman_active": false, "kinetic_energy": "Ag 65%, F 26%"}, {"frequency_cm-1": 70, "symmetry": "Ag", "relative_intensity": null, "raman_active": true, "kinetic_energy": "F 100%"}, {"frequency_cm-1": 95, "symmetry": "Bu (⊥ b)", "relative_intensity": 3, "raman_active": false, "kinetic_energy": "Ag 52%, F 32%, Fe 17%"}, {"frequency_cm-1": 95, "symmetry": "Ag", "relative_intensity": null, "raman_active": true, "kinetic_energy": "F 100%"}, {"frequency_cm-1": 96, "symmetry": "Au (∥ b)", "relative_intensity": 0, "raman_active": false, "kinetic_energy": "Ag 77%"}, {"frequency_cm-1": 120, "symmetry": "Bg", "relative_intensity": null, "raman_active": true, "kinetic_energy": "F 100%"}, {"frequency_cm-1": 129, "symmetry": "Bu (⊥ b)", "relative_intensity": 0, "raman_active": false, "kinetic_energy": "F 72%, Ag 16%"}, {"frequency_cm-1": 153, "symmetry": "Au (∥ b)", "relative_intensity": 0, "raman_active": false, "kinetic_energy": "F 73%, Ag 19%"}, {"frequency_cm-1": 158, "symmetry": "Bu (⊥ b)", "relative_intensity": 3, "raman_active": false, "kinetic_energy": "F 78%, Ag 19%"}, {"frequency_cm-1": 165, "symmetry": "Bg", "relative_intensity": null, "raman_active": true, "kinetic_energy": "F 100%"}, {"frequency_cm-1": 166, "symmetry": "Au (∥ b)", "relative_intensity": 0, "raman_active": false, "kinetic_energy": "F 85%"}, {"frequency_cm-1": 166, "symmetry": "Bu (⊥ b)", "relative_intensity": 6, "raman_active": false, "kinetic_energy": "F 61%, Fe 28%"}, {"frequency_cm-1": 182, "symmetry": "Au (∥ b)", "relative_intensity": 0, "raman_active": false, "kinetic_energy": "F 93%"}, {"frequency_cm-1": 203, "symmetry": "Au (∥ b)", "relative_intensity": 1, "raman_active": false, "kinetic_energy": "F 58%, Fe 35%"}, {"frequency_cm-1": 204, "symmetry": "Bu (⊥ b)", "relative_intensity": 4, "raman_active": false, "kinetic_energy": "F 79%"}, {"frequency_cm-1": 212, "symmetry": "Au (∥ b)", "relative_intensity": 12, "raman_active": false, "kinetic_energy": "F 75%"}, {"frequency_cm-1": 217, "symmetry": "Ag", "relative_intensity": null, "raman_active": true, "kinetic_energy": "F 100%"}, {"frequency_cm-1": 229, "symmetry": "Bu (⊥ b)", "relative_intensity": 16, "raman_active": false, "kinetic_energy": "F 68%, Fe 28%"}, {"frequency_cm-1": 245, "symmetry": "Bg", "relative_intensity": null, "raman_active": true, "kinetic_energy": "F 100%"}, {"frequency_cm-1": 253, "symmetry": "Ag", "relative_intensity": null, "raman_active": true, "kinetic_energy": "F 100%"}, {"frequency_cm-1": 265, "symmetry": "Ag", "relative_intensity": null, "raman_active": true, "kinetic_energy": "F 100%"}, {"frequency_cm-1": 292, "symmetry": "Bg", "relative_intensity": null, "raman_active": true, "kinetic_energy": "F 100%"}, {"frequency_cm-1": 311, "symmetry": "Bu (⊥ b)", "relative_intensity": 2, "raman_active": false, "kinetic_energy": "Fe 57%, Ag 30%"}, {"frequency_cm-1": 319, "symmetry": "Au (∥ b)", "relative_intensity": 2, "raman_active": false, "kinetic_energy": "Fe 54%, Ag 28%, F 18%"}, {"frequency_cm-1": 341, "symmetry": "Bu (⊥ b)", "relative_intensity": 16, "raman_active": false, "kinetic_energy": "F 46%, Fe 31%, Ag 22%"}, {"frequency_cm-1": 343, "symmetry": "Au (∥ b)", "relative_intensity": 4, "raman_active": false, "kinetic_energy": "Fe 43%, F 36%, Ag 20%"}, {"frequency_cm-1": 368, "symmetry": "Bg", "relative_intensity": null, "raman_active": true, "kinetic_energy": "F 100%", "motion": "stretches Fe–F"}, {"frequency_cm-1": 387, "symmetry": "Au (∥ b)", "relative_intensity": 0, "raman_active": false, "kinetic_energy": "Fe 71%, F 24%"}, {"frequency_cm-1": 391, "symmetry": "Ag", "relative_intensity": null, "raman_active": true, "kinetic_energy": "F 100%", "motion": "stretches Fe–F"}, {"frequency_cm-1": 448, "symmetry": "Bu (⊥ b)", "relative_intensity": 71, "raman_active": false, "kinetic_energy": "F 78%, Fe 20%", "motion": "stretches Fe–F"}, {"frequency_cm-1": 470, "symmetry": "Au (∥ b)", "relative_intensity": 0, "raman_active": false, "kinetic_energy": "F 78%, Fe 21%", "motion": "stretches Fe–F"}, {"frequency_cm-1": 476, "symmetry": "Bg", "relative_intensity": null, "raman_active": true, "kinetic_energy": "F 100%", "motion": "stretches Fe–F"}, {"frequency_cm-1": 510, "symmetry": "Bu (⊥ b)", "relative_intensity": 38, "raman_active": false, "kinetic_energy": "F 87%", "motion": "stretches Fe–F"}, {"frequency_cm-1": 531, "symmetry": "Bu (⊥ b)", "relative_intensity": 0, "raman_active": false, "kinetic_energy": "F 82%", "motion": "stretches Fe–F"}, {"frequency_cm-1": 533, "symmetry": "Au (∥ b)", "relative_intensity": 100, "raman_active": false, "kinetic_energy": "F 83%", "motion": "stretches Fe–F"}, {"frequency_cm-1": 539, "symmetry": "Ag", "relative_intensity": null, "raman_active": true, "kinetic_energy": "F 100%", "motion": "stretches Fe–F"}, {"frequency_cm-1": 585, "symmetry": "Bg", "relative_intensity": null, "raman_active": true, "kinetic_energy": "F 100%", "motion": "stretches Fe–F"}]}, "structure": {"cell": {"a": 7.322, "b": 7.829, "c": 7.677, "beta": 115.61}, "sites": [["Ag", "4a", 0, 0, 0], ["Fe", "4b", 0, 0.5, 0], ["F", "4e", 0, 0.4649, 0.25], ["F", "8f", 0.0289, 0.2608, 0.9776], ["F", "8f", 0.2086, 0.0273, 0.3774]], "relaxed_in": "r²SCAN+U (U = 2.5 eV on Fe)", "starting_structure": "a calculated one, made by putting other elements into a structure from the Materials Project or the Crystallography Open Database and relaxing it with the learned potential PET-OMat"}, "ground_state": {"method": "r²SCAN+U", "program": "dft", "energy_above_hull_meV_per_atom": 19, "magnetic_order": "antiferromagnetic"}, "notes_on_the_results": {"notes": ["The Born charges, as means over directions and each element's atoms, are 2.32 for Ag, 4.05 for Fe and −1.27 for F. A line's dipole needn't follow from the mean Born charges, since their principal values run from 1.48 to 2.98 for Ag and from −2.68 to −0.54 for F.", "The remaining notes are on the crystal's structure and ground state.", "The crystal has moments on Ag, which has no U, and in our tests on such compounds the gap in r²SCAN+U was typically a third of HSE06's."]}, "run_times": {"this_property": ["r²SCAN+U finite-difference Γ-point phonons with their ground state (14 atoms, 128 k-points, spin-polarised): 13 min on 16 vCPUs (Intel Xeon).", "r²SCAN+U single point with Berry-phase polarisation, 23 runs (14 atoms, 245 k-points, spin-polarised): 17 to 68 s each on 16 vCPUs (Intel Xeon), summing to 18 min.", "HSE06 single point (14 atoms, 45 k-points, spin-polarised): 62 s on 16 vCPUs (Intel Xeon).", "HSE06 DFPT permittivity and Born charges with their ground state (14 atoms, 45 k-points, further k-points of its own for the field's response, spin-polarised): 10 min on 32 vCPUs (Intel Xeon).", "Together these used 14 vCPU-hours."]}}